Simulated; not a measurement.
{"formula": "V12Au3Al", "space_group": "Pmmm", "property": "Bader charges", "method": {"name": "r²SCAN, with Bader's analysis of the density", "program": "our DFT code", "known_error": "In our tests on over 100 crystals, our DFT code's and VASP's mean charges of an element differed by 0.01 e in the median, and by about 0.3 e at most, in perchlorates, where our DFT code's match a calculation with all the electrons."}, "notes": ["Sites are numbered by element in the order of the structure's list, and are given only where an element's atoms differ by 0.05 e or more.", "A Bader charge is not an oxidation state: in a salt it's usually smaller, and in an alloy it also counts how the atoms share the space.", "Our own script averages the atoms' charges, and gives any maximum of the density on a bond between two like atoms of a non-metal or metalloid to those atoms.", "Electrons between the atoms, as in an electride, count as an atom's unless the density has a maximum there.", "The values leave out spin–orbit coupling.", "The remaining notes are on the crystal's structure and ground state.", "r²SCAN can give a metal moments that are too large, or that the real one lacks, and can choose the wrong order."], "caution": "The crystal's structure or ground state is in some doubt; see the notes after the results.", "values": {"mean_charges_e": {"V": 0.54, "Au": -2.03, "Al": -0.36}, "charges_of_unlike_sites_e": {"V1": 0.68, "V2": 0.41, "V3": 0.7, "V4": 0.41, "V5": 0.52}, "mean_basin_volumes_Å3": {"V": 12.2, "Au": 22.8, "Al": 15.1}}, "structure": {"cell": {"a": 4.868, "b": 4.86, "c": 9.733}, "sites": [["V", "2i", 0.2495, 0, 0], ["V", "2j", 0.2561, 0, 0.5], ["V", "2r", 0, 0.5, 0.1232], ["V", "2r", 0, 0.5, 0.3743], ["V", "4v", 0.5, 0.2503, 0.2543], ["Au", "1f", 0.5, 0.5, 0], ["Au", "2q", 0, 0, 0.2502], ["Al", "1h", 0.5, 0.5, 0.5]], "relaxed_in": "r²SCAN", "starting_structure": "a calculated one from the Alexandria database"}, "ground_state": {"method": "r²SCAN", "program": "our DFT code", "energy_above_hull_meV_per_atom": 15, "magnetic_order": "antiferromagnetic"}, "notes_on_the_results": {"notes": ["The remaining notes are on the crystal's structure and ground state.", "In its magnetic order, a distortion strains the crystal by up to 0.2% and shifts atoms by up to 0.05 Å, which is averaged out in the structure that is given."]}, "run_times": {"this_property": ["Our DFT code, r²SCAN single point with Bader charges (16 atoms, 384 k-points, spin-polarised): 7.7 min on 16 vCPUs (AMD EPYC)."]}}